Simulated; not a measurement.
{"formula": "Hf5VSi4", "space_group": "P4/m", "property": "magnetic ground state among collinear orders", "method": {"name": "r²SCAN", "program": "dft", "known_error": "On metals of V to Ni other than oxides and halides in our tests, it told rightly whether a magnet has a net moment or is an antiferromagnet in 82 of 96, made strong magnets' net moments 14% too large on average, and gave moments to 13 of 22 that have no magnetic order. Its competing phases and elements may have used any of our builds. Put on one zero, their energies agreed within 0.13 meV per atom in nine of ten, but about one magnetic run in fifty ended in another state."}, "notes": ["The moments are spins alone, and a site's is that within a sphere whose radius is about 0.4 of its atom's shortest bond.", "The values with spin–orbit coupling rest on a further run, with no atom moved and the spins started along c. All the others leave it out.", "Plain r²SCAN's moments in the antiferromagnetic metals that we tested were about right where the measured ones are large, but 1 to 2 μB too high where those are about 2 μB or less. Plain r²SCAN also gives moments, small or large, to many metals that have no magnetic order."], "caution": "Some of these results are doubtful; see the notes after them.", "values": {"magnetic_order": "antiferromagnetic", "kind_of_order_is_decided_in_this_method": true, "net_moment_μB_per_formula_unit": 0.0, "site_moments_μB": {"V": [1.45, -1.45]}, "with_spin_orbit": {"sizes_of_spin_moments_μB": {"V": 1.44}}, "without_it_on_the_same_k_points": {"sizes_of_spin_moments_μB": {"V": 1.44}}, "list_of_orders": [{"order": "the ground state's order (spins opposed in all of the V–V pairs at 3.70 Å and all at 6.82 Å)", "energy_meV_per_magnetic_atom": -62}, {"order": "spins opposed in half of the V–V pairs at 3.70 Å and all at 6.82 Å", "energy_meV_per_magnetic_atom": -47}, {"order": "spins opposed in all of the V–V pairs at 3.70 Å and half at 6.82 Å", "energy_meV_per_magnetic_atom": -25}, {"order": "spins opposed in none of the V–V pairs at 3.70 Å and half at 6.82 Å", "energy_meV_per_magnetic_atom": -23}, {"order": "parallel spins (0.8 μB on V)", "energy_meV_per_magnetic_atom": 0}]}, "structure": {"cell": {"a": 6.828, "c": 3.704}, "sites": [["Hf", "1a", 0, 0, 0], ["Hf", "4k", 0.1783, 0.3305, 0.5], ["V", "1c", 0.5, 0.5, 0], ["Si", "4j", 0.1282, 0.6232, 0]], "relaxed_in": "r²SCAN", "starting_structure": "a calculated one, made by putting other elements into a structure from the Materials Project or the Crystallography Open Database and relaxing it with the learned potential PET-OMat"}, "ground_state": {"method": "r²SCAN", "program": "dft", "energy_above_hull_meV_per_atom": 30}, "notes_on_the_results": {"notes": ["By their coarse meshes of k-points, the list's energies can be several meV off.", "Spins are opposed in all of the V–V pairs at 3.70 Å. The spins form alternating (111) layers, 2.9 Å apart.", "This is the lowest state found from ten collinear starts. The list's distances and energies, per V, are from rougher runs with fewer k-points, on the structure relaxed from parallel spins. With the two compared states relaxed and with the full k-points, this state lies 76 meV per V below parallel spins. The list leaves out further states, from −19.7 up."]}}